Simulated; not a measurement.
{"formula": "Ti6AlGe3", "space_group": "Cmcm", "property": "relaxed structure and formation energy", "method": {"name": "r²SCAN", "program": "dft", "known_error": "On alloys and other crystals with few anions or none in our tests, it missed measured formation enthalpies by 0.05 eV per atom and volumes by 1.5% on average. Its competing phases and elements may have used any of our builds. Put on one zero, their energies agreed within 0.13 meV per atom in nine of ten, but about one magnetic run in fifty ended in another state."}, "notes": ["A learned potential took the relaxation's first steps, and DFT finished it. No distortion of lower symmetry was looked for, except any that an order of spins or orbitals brings, so the crystal may be unstable against one.", "The hull is built from a list of measured and predicted phases of these elements, in the same method. Most of those were relaxed by a learned potential and then loosely by DFT, which in a few left the potential's cell as it was.", "In our tests the cohesive energies of 22 transition metals missed by 0.4 eV per atom on average, and a compound carries its elements' errors in proportion.", "The states at the Fermi level are averaged over about 0.1 eV.", "A label such as Ti1 counts that element's sites, in the structure's order.", "The formation energy is relative to ω-Ti (lower in r²SCAN than its usual form), fcc Al and diamond Ge.", "Our list of phases has no other structure of this formula, so none was compared."], "caution": "Some of these results are doubtful; see the notes after them.", "values": {"formation_energy_eV_per_atom": -0.605, "energy_above_hull_meV_per_atom": 84, "cohesive_energy_eV_per_atom": 4.94, "band_gap_eV": 0.0, "states_at_fermi_level_per_eV_per_atom": 0.72, "unenhanced_sommerfeld_coefficient_mJ_per_K2_per_mol_of_atoms": 1.7, "density_g_per_cm3": 5.45, "volume_Å3_per_atom": 16.22, "magnetic_order": "antiferromagnetic", "kind_of_order_is_decided_in_this_method": true, "net_moment_μB_per_formula_unit": 0.0, "dimensions_of_bonding": 3, "is_polar": false, "nearest_neighbours_Å": {"Al–Ge": 2.49, "Ti–Ge": 2.56}, "neighbours": {"Ti1": "4 Ge (2 at 2.56 and 2 at 2.72 Å), 2 Al at 2.73 Å and 11 Ti at 3.05 to 3.63 Å", "Ti2": "5 Ge (1 at 2.61, 2 at 2.68 and 2 at 2.69 Å), 1 Al at 2.62 Å and 11 Ti at 3.07 to 3.63 Å", "Ti3": "3 Ge (1 at 2.66, 1 at 2.67 and 1 at 2.69 Å), 1 Al at 2.71 Å and 10 Ti at 3.05 to 3.46 Å", "Al": "1 Ge at 2.49 Å and 8 Ti (2 at 2.62, 2 at 2.71 and 4 at 2.73 Å)", "Ge1": "1 Al at 2.49 Å and 8 Ti (2 at 2.61, 2 at 2.69 and 4 at 2.72 Å)", "Ge2": "8 Ti at 2.56 to 2.69 Å and 1 Ge at 2.56 Å"}, "lowest_mixture_of_other_formulas": [{"formula": "Ti5Ge3", "space_group": "P6_3/mcm", "share_of_atoms": 0.8, "formation_energy_eV_per_atom": -0.75, "structure_is_from": "the Materials Project"}, {"formula": "TiAl", "space_group": "P4/mmm", "share_of_atoms": 0.2, "formation_energy_eV_per_atom": -0.444, "structure_is_from": "the Materials Project"}], "energy_above_that_mixture_meV_per_atom": 84}, "structure": {"cell": {"a": 9.752, "b": 9.626, "c": 6.912}, "sites": [["Ti", "8e", 0.1746, 0, 0], ["Ti", "8f", 0, 0.3327, 0.0032], ["Ti", "8g", 0.2485, 0.25, 0.25], ["Al", "4c", 0, 0.8692, 0.25], ["Ge", "4c", 0, 0.1277, 0.25], ["Ge", "8g", 0.1314, 0.5013, 0.25]], "relaxed_in": "r²SCAN", "before_relaxation": {"source": "a calculated one from the Alexandria database", "space_group": "Cmcm", "cell": {"a": 9.78, "b": 9.675, "c": 6.911}, "sites": [["Ti", "8e", 0.1741, 0, 0], ["Ti", "8f", 0, 0.3321, 0.0034], ["Ti", "8g", 0.2485, 0.2504, 0.25], ["Al", "4c", 0, 0.8685, 0.25], ["Ge", "4c", 0, 0.1282, 0.25], ["Ge", "8g", 0.132, 0.5016, 0.25]]}}, "notes_on_the_results": {"notes": ["Only some starts reach its moments, and DFT often gives such a metal moments that the real one lacks, so this one's may not be real."]}, "run_times": {"relaxation_and_ground_state": ["The learned potential PET-MAD, first guess at the structure, which DFT may not use (20 atoms): 11 s on 4 vCPUs (AMD EPYC).", "r²SCAN single point, 5 runs (20 atoms): from 22 s (96 k-points, light settings) to 59 s (32 k-points, spin-polarised) on 4 vCPUs (Intel Xeon), summing to 3.2 min.", "r²SCAN single point, 14 runs: from 7 s (20 atoms, 96 k-points, spin-polarised, light settings) to 2.6 min (40 atoms, 4×4×4 k-mesh, spin-polarised, light settings) on 16 vCPUs, summing to 9.3 min.", "r²SCAN relaxation, 3 runs (20 atoms, 128 k-points): from 31 s (5 steps) to 1.8 min (spin-polarised, 5 steps) on 16 vCPUs (Intel Xeon), summing to 2.9 min.", "r²SCAN single point with band energies (20 atoms, 250 k-points, bands at 139 k-points, spin-polarised): 2.2 min on 16 vCPUs (Intel Xeon).", "Together these used 4.1 vCPU-hours."]}}